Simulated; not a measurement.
{"formula": "GdAlO3", "space_group": "Pnma", "property": "the electronic and static permittivities, Born charges and optical vibrations at Γ", "method": {"name": "the dielectric response, starting from the crystal as relaxed in PBE0", "program": "our DFT code", "run_in": "PBE0", "as_run": ["Our DFT code calculated the response to a field and the vibrations at Γ by perturbation theory in PBE0, for the relaxed crystal, in its magnetic order. The force constants come from a coarser k-mesh than usual, on which soft polar vibrations come out too soft."], "by_quantity": ["birefringence: PBE0, of the electrons alone, at long wavelengths; in size", "refractive index: PBE0, of the electrons alone, at long wavelengths"], "in_general": "Perturbation theory gives the electronic permittivity and, except in most magnets, the Born charges. Where it can't take the ground state's functional, another stands in. Harmonic vibrations give the ions' part. Against measurements, r²SCAN's electronic permittivity was typically 5% off (HSE06's 2%), at worst 31% high or 66% low, and the top frequency 3%. Across 120 crystals, r²SCAN's static permittivity was typically 4% off below 20, and 21% above. Our DFT code gives the electrons' response and force constants. A repeat uses VASP. Our own scripts take slopes where runs give only forces or Berry phases, impose symmetry and sum rules, find the modes, and apply Gonze and Lee's formulas."}, "notes": ["Our DFT code calculated the response to a field and the vibrations at Γ by perturbation theory in PBE0, for the relaxed crystal, in its magnetic order. The force constants come from a coarser k-mesh than usual, on which soft polar vibrations come out too soft."], "structure": {"cell": {"a": 5.313, "b": 7.437, "c": 5.238}, "sites": [["Gd", "4c", 0.042, 0.25, 0.4905], ["Al", "4a", 0, 0, 0], ["O", "4c", 0.4839, 0.25, 0.5748], ["O", "8d", 0.2135, 0.5398, 0.7139]], "relaxed_in": "PBE0", "starting_structure": "a measured one from the Crystallography Open Database"}, "values": {"electronic_permittivity": 3.9, "static_permittivity": 18.7, "refractive_index": 1.975, "birefringence": 0.027, "lowest_optical_vibration_at_Γ_in_cm⁻¹": 97, "highest_vibration_at_Γ_without_the_longitudinal_shift_in_cm⁻¹": 747, "highest_vibration_at_Γ_with_the_longitudinal_shift_in_cm⁻¹": 749}, "notes_on_the_results": {"notes": ["Electronic permittivity ε∞, with the ions held: 3.90 along a, 3.85 along b and 3.95 along c, with a mean of 3.90. Well below the gap and above the vibrations, the mean gives a refractive index of 1.975, and the birefringence is 0.027.", "Born charges in e, as means over directions: Gd +4.02, Al +2.99, O1 −2.34 (principal values −2.57, −2.36 and −2.09), O2 −2.34.", "Static permittivity, with the ions free and the cell held: 18.9 along a, 18.1 along b and 19.0 along c, with a mean of 18.7. Of the 14.8 that the ions add to the mean, 3.21 comes from the vibration at 206 cm⁻¹ (kinetic energy 51% O, 31% Gd and 18% Al), 3.17 from that at 200 cm⁻¹ (54% O, 30% Gd and 16% Al) and 3.06 from that at 206 cm⁻¹ (49% O, 34% Gd and 18% Al). The lowest vibration that adds 0.1 or more is at 128 cm⁻¹ (93% Gd), and adds 0.11. The polar vibrations' mean frequency, weighted by what each adds and taken over inverse squares, is 232 cm⁻¹.", "Optical vibrations at Γ, without the longitudinal shift, run from 97 to 747 cm⁻¹, and number 57. The lowest one's kinetic energy is 96% Gd, and the highest one's 100% O. With the field that a long polar wave brings, the highest frequency in any direction is 749 cm⁻¹, and that vibration's kinetic energy is 65% O and 33% Al."]}, "run_times": {"this_calculation": ["Our DFT code, PBE0 DFPT Γ-point phonons with their ground state (20 atoms, 24 k-points, spin-polarised): 21 min on 32 vCPUs (AMD EPYC).", "Our DFT code, PBE0 single point (20 atoms, 18 k-points, spin-polarised): 59 s on 16 vCPUs (AMD EPYC).", "Our DFT code, PBE0 DFPT permittivity and Born charges with their ground state (20 atoms, 18 k-points, spin-polarised): 5.5 min on 16 vCPUs (AMD EPYC).", "Together these used 13 vCPU-hours."]}}